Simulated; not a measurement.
{"molecule": "La(iPrCp)3", "what": "The cross section and rate for the ionisation of tris(isopropylcyclopentadienyl)lanthanum by electrons, with its polarisability, in the gas", "formula": "C24H33La", "ligands": {"iPrCp": "isopropylcyclopentadienyl"}, "about": "Each species is calculated as one molecule in vacuum, in its lowest form found. Molecules are chosen to fill series, and some have never been made.", "note": "La(iPrCp)3 has 1 further La–C contact at a bonding distance (3.19 Å).", "series": ["The ions of LaX3, in the gas", "The ions of La(iPrCp)ₙ, in the gas"], "method": {"structure": "The lowest form found of the neutral, a singlet, from starts that the learned potential OrbMol-v2 proposed. It was relaxed in ωB97X-D3(BJ), in PySCF.", "cross_section": "The binary-encounter-Bethe (BEB) model of Kim and Rudd (Phys. Rev. A 50, 3954), a formula with no fitted constant, on the binding and kinetic energies of Hartree–Fock orbitals from PySCF 2.15.1. Those are in def2-TZVP. The level with the largest share (100%) of the orbital that ωB97X-D3(BJ)'s ion lacks is moved to ωB97M-V's vertical ionisation energy, as is any that lies above that, and the others keep Hartree–Fock's energies, which are often too deep. The rates depend strongly on those levels, so they're rougher than the peak. It's the total over all the ions that a collision gives, but leaves out excitation followed by autoionisation. Orbitals of like energies are listed together. Atoms beyond Ne have that basis uncontracted, and SBKJC core potentials, after Huo and Kim (Chem. Phys. Lett. 319, 576). Ionisation from those cores is left out.", "dipole_and_polarisability": "ωB97M-V without its VV10 term, in PySCF, with all electrons in x2c-TZVPPall and diffuse functions. The polarisability is the electronic part alone, from the dipole in small static fields."}, "checks_against_measurements": ["On 1 measured peak cross section of a transition metal's compound, BEB on Hartree–Fock's levels is off by 0.30 Å² (2.0%), but that is too few to judge. BEB on G₀W₀'s levels is off by 9.7%.", "The rates, and the cross sections away from the peak, aren't checked.", "On 16 measured polarisabilities (of hydrides, halides, three metallocenes and OsO4), ωB97M-V is off by a mean of 0.31 Å³ (3.6%), which passes the limit of 6% that was set beforehand, as do its trends. It had no case like this one, so this counts as unchecked."], "doubts": ["Some of these results are doubtful; see the notes after them."], "vertical_ionisation_energy_eV": {"ωB97M-V": 7.36, "PBE0-D3(BJ)": 6.91, "r²SCAN-D4": 6.74, "B2GP-PLYP-D3(BJ)": 6.98}, "Hartree–Fock_orbitals_[binding_eV,kinetic_eV,electrons]": [[7.4, 31.5, 2, "moved to the ionisation energy"], [7.8, 30.7, 2], [8.3, 29.2, 4], [8.8, 27.3, 4], [12.6, 32.8, 8], [12.9, 36.6, 8], [13.4, 31.1, 4], [13.6, 29.9, 2], [14.1, 33.4, 10], [14.4, 32.8, 8], [14.7, 30.1, 6], [15.0, 28.0, 2], [15.6, 28.1, 6], [15.9, 28.9, 4], [16.2, 29.0, 2], [16.7, 26.9, 4], [17.2, 26.6, 2], [18.3, 28.7, 6], [19.2, 32.2, 6], [19.9, 34.3, 6], [22.1, 35.8, 6], [25.4, 38.5, 16], [25.9, 35.7, 2], [26.9, 28.9, 4], [27.3, 25.9, 2], [29.3, 35.0, 6], [31.8, 35.9, 6], [47.7, 16.9, 2], [305.3, 435.9, 48]], "BEB_cross_section_Å²": {"8 eV": 0.216, "10 eV": 2.47, "12 eV": 5.05, "15 eV": 10.2, "20 eV": 22.4, "30 eV": 41.0, "50 eV": 56.9, "70 eV": 60.2, "100 eV": 58.5, "200 eV": 46.2, "500 eV": 26.9, "1000 eV": 16.3}, "its_peak": {"eV": 74, "Å²": 60.3}, "BEB_rate_coefficient_for_Maxwellian_electrons_m³_per_s": {"kT = 2 eV": {"value": 2.8e-15, "with_the_methods'_highest_and_lowest_ionisation_energies": [2.8e-15, 3.2e-15]}, "kT = 3 eV": {"value": 1.7e-14, "with_the_methods'_highest_and_lowest_ionisation_energies": [1.7e-14, 1.8e-14]}, "kT = 5 eV": {"value": 9e-14, "with_the_methods'_highest_and_lowest_ionisation_energies": [9e-14, 9.3e-14]}, "kT = 10 eV": {"value": 4.3e-13, "with_the_methods'_highest_and_lowest_ionisation_energies": [4.3e-13, 4.4e-13]}}, "in_ωB97M-V": {"dipole_moment_D": 1.42, "mean_polarisability_Å³": 45.3}, "atoms_in_ωB97X-D3(BJ)_Å": "La 0.000 0.000 0.000; C -0.206 2.195 1.711; C 0.370 1.169 2.507; C -0.381 0.367 3.552; C 0.548 -0.332 4.545; C -1.288 -0.654 2.847; C 1.687 0.954 2.037; C 1.918 1.828 0.945; C 0.748 2.603 0.751; H -1.213 2.599 1.832; H -1.028 1.064 4.111; H 1.175 -1.083 4.036; H 1.219 0.390 5.034; H -0.029 -0.855 5.324; H -0.675 -1.403 2.313; H -1.914 -1.227 3.550; H -1.977 -0.162 2.137; H 2.404 0.238 2.437; H 2.853 1.924 0.390; H 0.616 3.392 0.009; C 1.689 -2.138 0.723; C 0.542 -2.792 0.195; C -0.347 -3.756 0.955; C -1.830 -3.612 0.600; C 0.129 -5.199 0.729; C 0.501 -2.513 -1.194; C 1.609 -1.691 -1.518; C 2.349 -1.464 -0.330; H 2.015 -2.184 1.764; H -0.229 -3.537 2.031; H -2.445 -4.313 1.186; H -2.204 -2.594 0.792; H -2.002 -3.832 -0.466; H 1.188 -5.311 1.006; H -0.465 -5.913 1.324; H 0.031 -5.473 -0.334; H -0.247 -2.876 -1.898; H 1.862 -1.323 -2.514; H 3.265 -0.879 -0.244; C -2.029 1.673 -1.025; C -1.182 1.375 -2.120; C -0.291 2.351 -2.858; C -0.856 2.673 -4.248; C 1.152 1.840 -2.960; C -1.364 -0.001 -2.433; C -2.298 -0.546 -1.525; C -2.704 0.489 -0.643; H -2.130 2.653 -0.557; H -0.279 3.287 -2.272; H -0.885 1.766 -4.873; H -0.237 3.425 -4.766; H -1.883 3.060 -4.172; H 1.592 1.649 -1.964; H 1.198 0.903 -3.538; H 1.804 2.573 -3.460; H -0.871 -0.545 -3.241; H -2.657 -1.575 -1.516; H -3.450 0.403 0.150", "notes_on_the_results": {"doubts": ["ωB97M-V lies 0.37 eV outside the other functionals' range for the vertical ionisation energy, so the main value is unsure. In smaller compounds of transition metals where it did so, CCSD(T) usually lay towards the others."]}, "run_times": ["ωB97X-D3(BJ) relaxations of a neutral species, with its vibrations, and its single points in four functionals and with spin–orbit coupling, and its ions at that structure, its Hartree–Fock orbitals and its dipole in small fields, in PySCF (58 atoms): 19,190 s on 60 vCPUs (AMD EPYC).", "ωB97X-D3(BJ) single points of a neutral and its cation, with the neutral's Hartree–Fock orbitals, in PySCF (58 atoms): 125 s on 60 vCPUs (AMD EPYC)."]}